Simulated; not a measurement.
{"material": "Hf0.5Zr0.5O2 with Sc on 3.12% of the cation sites and F on 1.56% of the anion sites, stress-free", "wanted": "its permittivity, stiffness and piezoelectric constants", "series": ["Hf0.5Zr0.5O2 with 1 X on cation sites and 1 F on anion sites, in a cell of 32 formula units, stress-free: the element X changes", "Fluorite oxides with 1 Sc on cation sites and 1 F on anion sites, in a cell of 32 formula units, stress-free: the host changes", "Hf0.5Zr0.5O2 with 1 Sc on cation sites and 1 X on anion sites, in a cell of 32 formula units, stress-free: the element X changes", "Hf0.5Zr0.5O2 with n Sc on cation sites and n F on anion sites, in a cell of 32 formula units, stress-free: the number n changes"], "method": "Plane-wave PAW DFT in our DFT code, at 0 K, in a neutral periodic cell of 32 formula units, Zr16Hf15ScO63F, with a smooth cutoff centred at 570 eV (510 in HSE06). Structures were searched with the learned potential PET-MAD, and relaxed on the forces of r²SCAN+rVV10. The cations are in one fixed quasi-random arrangement. Vacancies and guest anions are on the lowest sites that a search of each stress-free phase found. The search for the tetragonal phase leans against forms in which Hf and Zr lose their eighth bond, so such a form can lie lower. The cell's edges are relaxed and its angles held, but for the monoclinic one. Values in r²SCAN, PBEsol, LDA and HSE06 are each relaxed again in that functional, on its own lattice. Gaps are between the last filled and the first empty level on four k-points that include Γ, after a search for lower electronic states. Optical permittivities and Born charges are by perturbation theory, on k-points that our DFT code refines. The ions' harmonic response, the stiffness and the Berry phases are by finite differences on the k-point (¼, ¼, ¼), and in HSE06 on those four points.", "definitions": "Permittivities are relative and at fixed strain, stiffnesses are at fixed field, and piezoelectric constants are the proper ones. All are those of one domain, with no part from moving walls, hopping defects or a change of phase. Axes 1, 2 and 3 are x, y and z, which lie along or near each cell's a, b and c. In the polar phase a is the long axis, and c points along the polarisation as counted from the fluorite structure. The tetragonal phase has a cell like the fluorite's, and its fourfold axis is that of its largest shift, which is usually a. d33f is along c, with the plane across it clamped. A mean is a third of the trace. The effective polar frequency is that at which one vibration with all the Born charges' strength would give the ions' part of the permittivity. The shifts are means along axis 3, for a field or a strain along it, and linearity is tested only there. Coordinations are Hoppe's effective ones.", "known_errors": ["Mean errors of r²SCAN+rVV10 against measurements at room temperature, with marks that were set beforehand: monoclinic and polar fluorites' static permittivity, 17% on 4 values (mark 25%); bulk yttria-stabilised zirconia's static permittivity, 21% on 4 values (mark 20%) and 44% on 1 change with doping, which misses; doped tetragonal and cubic films' static permittivity, 41% on 6 values (mark 25%), which misses; yttria-stabilised zirconia's optical permittivity, 9% on 1 value (mark 10%).", "For HfO2 and its alloys alone, the sizes were off by these amounts: static permittivity −31 to +145% (8 values).", "For ZrO2 and its alloys alone, the sizes were off by these amounts: static permittivity −11 to +27% (6 values); optical permittivity +9% (1 value).", "Laboratories differ by up to about half on these permittivities. Stiffnesses, piezoelectric constants, strained films and uncompensated vacancies weren't checked against measurements.", "Against denser k-meshes, in one or two doped cells, the semilocal permittivities, stiffnesses and e33 moved by 0.2% at most, and the shears' e by under 2%, but the one k-point splits tetragonal HfO2's two equal principal values by up to 6%.", "In 16 polar cells VASP, along our DFT code's patterns of shifts, differed on average by 2.9% in the ions' part of ε33, 3.7% in e33 and 0.6% in C33.", "In 3 doped hafnias, the standard deviation between two or three quasi-random arrangements was 0 to 2% in the monoclinic phase's mean static permittivity, 1 to 5% in the polar one's, 18 to 39% in the tetragonal one's and 7 to 43% in e33.", "In 5 doped zirconias, the standard deviation between two or three quasi-random arrangements was 0 to 1% in the monoclinic phase's mean static permittivity, 1 to 10% in the polar one's, 2 to 7% in the tetragonal one's and 3 to 32% in e33."], "doubts": ["Some of these results are doubtful; see the notes after them."], "phases": {"polar orthorhombic (Pca2₁)": {"mean_static_permittivity": {"r²SCAN+rVV10": 22.6, "r²SCAN": 23.4, "PBEsol": 24.0, "LDA": 22.5, "HSE06": 22.4}, "static_permittivity_11_22_33": {"r²SCAN+rVV10": [19.9, 24.3, 23.8], "r²SCAN": [20.4, 25.2, 24.6], "PBEsol": [21.1, 26.2, 24.7], "LDA": [19.9, 24.5, 23.1], "HSE06": [19.5, 24.1, 23.7]}, "mean_optical_permittivity": {"r²SCAN+rVV10": 4.86, "r²SCAN": 4.84, "PBEsol": 5.29, "LDA": 5.29, "HSE06": 4.52}, "e33_C_per_m2": {"r²SCAN+rVV10": -1.46, "r²SCAN": -1.31, "PBEsol": -1.38, "LDA": -1.55, "HSE06": -1.29}, "e31_C_per_m2": {"r²SCAN+rVV10": -1.57, "r²SCAN": -1.84, "PBEsol": -1.52, "LDA": -1.21, "HSE06": -1.9}, "e32_C_per_m2": {"r²SCAN+rVV10": -1.62, "r²SCAN": -1.63, "PBEsol": -1.56, "LDA": -1.5, "HSE06": -1.56}, "e15_C_per_m2": {"r²SCAN+rVV10": -0.25, "r²SCAN": -0.31, "PBEsol": -0.25, "LDA": -0.18, "HSE06": -0.33}, "e24_C_per_m2": {"r²SCAN+rVV10": 0.65, "r²SCAN": 0.65, "PBEsol": 0.7, "LDA": 0.71, "HSE06": 0.56}, "d33_pm_per_V": {"r²SCAN+rVV10": -2.2, "r²SCAN": -1.6, "PBEsol": -2.1, "LDA": -2.8, "HSE06": -1.5}, "d31_pm_per_V": {"r²SCAN+rVV10": -2.4, "r²SCAN": -3.6, "PBEsol": -2.4, "LDA": -1.1, "HSE06": -4.0}, "d32_pm_per_V": {"r²SCAN+rVV10": -2.4, "r²SCAN": -2.3, "PBEsol": -2.4, "LDA": -2.3, "HSE06": -2.0}, "d15_pm_per_V": {"r²SCAN+rVV10": -2.7, "r²SCAN": -3.5, "PBEsol": -2.9, "LDA": -1.9, "HSE06": -3.8}, "d24_pm_per_V": {"r²SCAN+rVV10": 7.1, "r²SCAN": 7.2, "PBEsol": 8.2, "LDA": 7.9, "HSE06": 6.0}, "d33f_pm_per_V": {"r²SCAN+rVV10": -3.75, "r²SCAN": -3.35, "PBEsol": -3.69, "LDA": -4.02, "HSE06": -3.21}, "C11_C22_C33_GPa": {"r²SCAN+rVV10": [392, 399, 389], "r²SCAN": [369, 398, 392], "PBEsol": [376, 383, 375], "LDA": [414, 402, 387], "HSE06": [365, 409, 403]}, "C23_C13_C12_GPa": {"r²SCAN+rVV10": [130, 114, 152], "r²SCAN": [129, 106, 141], "PBEsol": [128, 114, 148], "LDA": [136, 131, 168], "HSE06": [131, 103, 139]}, "C44_C55_C66_GPa": {"r²SCAN+rVV10": [92, 94, 132], "r²SCAN": [90, 88, 127], "PBEsol": [85, 87, 125], "LDA": [90, 97, 135], "HSE06": [93, 87, 127]}, "Hill_bulk_and_shear_moduli_GPa": {"r²SCAN+rVV10": [219, 114], "r²SCAN": [212, 111], "PBEsol": [212, 107], "LDA": [230, 114], "HSE06": [213, 113]}, "gap_eV": {"r²SCAN+rVV10": 4.55, "r²SCAN": 4.55, "PBEsol": 4.01, "LDA": 4.03, "HSE06": 5.72}, "lattice_constants_A": {"r²SCAN+rVV10": [5.249, 5.04, 5.066], "r²SCAN": [5.265, 5.05, 5.081], "PBEsol": [5.241, 5.034, 5.059], "LDA": [5.196, 4.996, 5.017], "HSE06": [5.255, 5.045, 5.075]}, "what_explains_them_in_r²SCAN+rVV10": {"volume_per_cation_site_A3": 33.5, "density_g_per_cm3": 8.067, "by_element": {"Sc": {"coordination": 6.8, "bond_A": 2.146, "bader_charge_e": 2.14, "mean_born_charge_e": 3.96, "shift_against_O_pm_per_MV_per_cm": 0.87, "shift_against_O_pm_per_percent_of_strain": -1.38}, "Hf": {"coordination": 6.8, "bond_A": 2.132, "bader_charge_e": 2.73, "mean_born_charge_e": 5.24, "shift_against_O_pm_per_MV_per_cm": 0.73, "shift_against_O_pm_per_percent_of_strain": -1.03}, "Zr": {"coordination": 6.8, "bond_A": 2.145, "bader_charge_e": 2.69, "mean_born_charge_e": 5.32, "shift_against_O_pm_per_MV_per_cm": 0.79, "shift_against_O_pm_per_percent_of_strain": -1.09}, "O": {"coordination": 3.4, "bond_A": 2.137, "bader_charge_e": -1.36, "mean_born_charge_e": -2.64}, "F": {"coordination": 2.9, "bond_A": 2.209, "bader_charge_e": -0.82, "mean_born_charge_e": -1.55, "shift_against_O_pm_per_MV_per_cm": -0.43, "shift_against_O_pm_per_percent_of_strain": 0.61}}, "largest_shear_stress_that_the_held_shape_leaves_GPa": 0.4, "anions'_mean_polar_shift_A": 0.287, "vacancies'_and_guest_anions'_sites": [{"what": "F", "bonded_sites": ["Hf", "Sc", "Zr"], "nearest_dopant_A": 2.0}], "effective_polar_frequency_per_cm": 310, "ions'_part_of_the_permittivity_33": {"linear": 19.0, "between fields of ±1 MV/cm": 19.0}, "with_the_ions_clamped": {"e33_C_per_m2": 0.63, "C33_GPa": 434}, "ions'_part_of_e33_C_per_m2": {"linear": -2.08, "between strains of ±0.5%": -2.08}}}, "tetragonal (P4₂/nmc)": {"mean_static_permittivity": {"r²SCAN+rVV10": 66.1, "r²SCAN": 91.0, "PBEsol": 68.8, "LDA": 47.6, "HSE06": 69.4}, "static_permittivity's_principal_values": {"r²SCAN+rVV10": [17.8, 81.2, 99.3], "r²SCAN": [17.7, 105.7, 149.4], "PBEsol": [19.0, 84.9, 102.5], "LDA": [19.4, 58.8, 64.7], "HSE06": [18.0, 82.1, 108.0]}, "mean_optical_permittivity": {"r²SCAN+rVV10": 4.9, "r²SCAN": 4.87, "PBEsol": 5.34, "LDA": 5.37, "HSE06": 4.56}, "Hill_bulk_and_shear_moduli_GPa": {"r²SCAN+rVV10": [197, 70]}, "gap_eV": {"r²SCAN+rVV10": 4.78, "r²SCAN": 4.81, "PBEsol": 4.19, "LDA": 4.13, "HSE06": 5.96}, "lattice_constants_A": {"r²SCAN+rVV10": [5.188, 5.066, 5.066], "r²SCAN": [5.214, 5.077, 5.077], "PBEsol": [5.173, 5.058, 5.058], "LDA": [5.106, 5.018, 5.018], "HSE06": [5.197, 5.069, 5.069]}, "share_of_Hf_and_Zr_with_eight_bonds_of_those_that_vacancies_allow": {"r²SCAN+rVV10": 1.0, "r²SCAN": 1.0, "PBEsol": 1.0, "LDA": 1.0, "HSE06": 1.0}, "what_explains_them_in_r²SCAN+rVV10": {"volume_per_cation_site_A3": 33.28, "density_g_per_cm3": 8.121, "by_element": {"Sc": {"coordination": 6.1, "bond_A": 2.126, "bader_charge_e": 2.14, "mean_born_charge_e": 3.99, "shift_against_O_pm_per_MV_per_cm": 4.96}, "Hf": {"coordination": 6.6, "bond_A": 2.14, "bader_charge_e": 2.74, "mean_born_charge_e": 5.31, "shift_against_O_pm_per_MV_per_cm": 3.36}, "Zr": {"coordination": 6.7, "bond_A": 2.154, "bader_charge_e": 2.7, "mean_born_charge_e": 5.39, "shift_against_O_pm_per_MV_per_cm": 3.23}, "O": {"coordination": 3.3, "bond_A": 2.146, "bader_charge_e": -1.36, "mean_born_charge_e": -2.67}, "F": {"coordination": 2.9, "bond_A": 2.217, "bader_charge_e": -0.82, "mean_born_charge_e": -1.62, "shift_against_O_pm_per_MV_per_cm": -8.66}}, "largest_shear_stress_that_the_held_shape_leaves_GPa": 0.2, "anions'_mean_tetragonal_shift_along_a_b_c_A": [0.26, 0.01, 0.0], "vacancies'_and_guest_anions'_sites": [{"what": "F", "bonded_sites": ["Hf", "Hf", "Sc", "Zr"], "nearest_dopant_A": 2.1}], "effective_polar_frequency_per_cm": 168, "ions'_part_of_the_permittivity_33": {"linear": 82.7, "between fields of ±1 MV/cm": 83.0}}}, "monoclinic (P2₁/c)": {"mean_static_permittivity": {"r²SCAN+rVV10": 18.3, "r²SCAN": 18.7, "PBEsol": 19.2, "LDA": 18.3, "HSE06": 17.9}, "static_permittivity's_principal_values": {"r²SCAN+rVV10": [15.1, 19.2, 20.7], "r²SCAN": [15.5, 19.4, 21.0], "PBEsol": [15.8, 20.0, 21.8], "LDA": [15.0, 19.0, 20.8], "HSE06": [15.2, 18.5, 20.1]}, "mean_optical_permittivity": {"r²SCAN+rVV10": 4.7, "r²SCAN": 4.67, "PBEsol": 5.09, "LDA": 5.1, "HSE06": 4.36}, "Hill_bulk_and_shear_moduli_GPa": {"r²SCAN+rVV10": [182, 97]}, "gap_eV": {"r²SCAN+rVV10": 4.31, "r²SCAN": 4.31, "PBEsol": 3.74, "LDA": 3.74, "HSE06": 5.46}, "lattice_constants_A": {"r²SCAN+rVV10": [5.279, 5.113, 5.204], "r²SCAN": [5.316, 5.138, 5.198], "PBEsol": [5.285, 5.115, 5.19], "LDA": [5.232, 5.07, 5.156], "HSE06": [5.313, 5.141, 5.183]}, "what_explains_them_in_r²SCAN+rVV10": {"angles_deg": [90.0, 90.0, 99.2], "volume_per_cation_site_A3": 34.66, "density_g_per_cm3": 7.799, "by_element": {"Sc": {"coordination": 6.8, "bond_A": 2.146, "bader_charge_e": 2.14, "mean_born_charge_e": 3.97, "shift_against_O_pm_per_MV_per_cm": 0.54}, "Hf": {"coordination": 6.7, "bond_A": 2.127, "bader_charge_e": 2.72, "mean_born_charge_e": 5.17, "shift_against_O_pm_per_MV_per_cm": 0.51}, "Zr": {"coordination": 6.7, "bond_A": 2.14, "bader_charge_e": 2.68, "mean_born_charge_e": 5.25, "shift_against_O_pm_per_MV_per_cm": 0.54}, "O": {"coordination": 3.5, "bond_A": 2.134, "bader_charge_e": -1.35, "mean_born_charge_e": -2.6}, "F": {"coordination": 2.9, "bond_A": 2.188, "bader_charge_e": -0.81, "mean_born_charge_e": -1.51, "shift_against_O_pm_per_MV_per_cm": -0.03}}, "largest_shear_stress_that_the_held_shape_leaves_GPa": 0.2, "vacancies'_and_guest_anions'_sites": [{"what": "F", "bonded_sites": ["Hf", "Sc", "Zr"], "nearest_dopant_A": 2.0}], "effective_polar_frequency_per_cm": 349, "ions'_part_of_the_permittivity_33": {"linear": 14.4, "between fields of ±1 MV/cm": 14.4}}}}, "changes": {"from": "Hf0.5Zr0.5O2, stress-free", "the polar phase's mean static permittivity": {"r²SCAN+rVV10": -0.3, "r²SCAN": -0.2, "PBEsol": -0.2, "LDA": -0.2, "HSE06": -0.3, "methods_agree_on_the_sign": "too close to tell"}, "the polar phase's e33, in C/m²": {"r²SCAN+rVV10": 0.06, "r²SCAN": 0.06, "PBEsol": 0.06, "LDA": 0.06, "HSE06": 0.06, "methods_agree_on_the_sign": "yes"}, "the polar phase's d33 with its plane clamped, in pm/V": {"r²SCAN+rVV10": 0.13, "r²SCAN": 0.13, "PBEsol": 0.13, "LDA": 0.14, "HSE06": 0.11, "methods_agree_on_the_sign": "yes"}, "the tetragonal phase's mean static permittivity": {"r²SCAN+rVV10": 5.9, "r²SCAN": 13.7, "PBEsol": 5.4, "LDA": 1.4, "HSE06": 6.5, "methods_agree_on_the_sign": "yes"}, "the monoclinic phase's mean static permittivity": {"r²SCAN+rVV10": -0.2, "r²SCAN": -0.1, "PBEsol": -0.2, "LDA": -0.2, "HSE06": -0.2, "methods_agree_on_the_sign": "too close to tell"}}, "r²SCAN+rVV10_structure_of_the_polar_phase": {"cell_A": [[10.498, 0.0, 0.0], [0.0, 10.079, 0.0], [0.0, 0.0, 10.132]], "fractional_positions": {"Sc": "0.9777 0.9801 0.9945", "Hf": "0.9836 0.9906 0.5008; 0.0162 0.7607 0.2501; 0.9833 0.4930 0.5014; 0.0153 0.2572 0.7489; 0.7338 0.7592 0.5000; 0.7333 0.2584 0.5005; 0.5165 0.7585 0.7496; 0.5157 0.7596 0.2506; 0.4859 0.4928 0.9991; 0.4839 0.4918 0.4993; 0.5168 0.2590 0.7493; 0.2646 0.9898 0.2502; 0.2327 0.7606 0.0011; 0.2339 0.7593 0.5000; 0.2416 0.2618 0.9956", "Zr": "0.0157 0.7589 0.7507; 0.9858 0.4905 0.0000; 0.0137 0.2623 0.2581; 0.7671 0.9920 0.7504; 0.7677 0.9911 0.2489; 0.7342 0.7582 0.0016; 0.7654 0.4908 0.7507; 0.7656 0.4930 0.2500; 0.7359 0.2560 0.0006; 0.4836 0.9909 0.0002; 0.4841 0.9905 0.5008; 0.5159 0.2584 0.2503; 0.2641 0.9903 0.7523; 0.2656 0.4933 0.7486; 0.2658 0.4935 0.2483; 0.2350 0.2580 0.4999", "O": "0.8662 0.8531 0.8739; 0.8830 0.8548 0.6236; 0.8681 0.8550 0.3757; 0.8805 0.8489 0.1260; 0.9352 0.5877 0.8183; 0.8169 0.5901 0.5678; 0.9353 0.5896 0.3190; 0.8154 0.5859 0.0662; 0.8676 0.3533 0.8742; 0.8832 0.3545 0.6241; 0.8667 0.3555 0.3765; 0.8869 0.3533 0.1254; 0.9335 0.0896 0.8157; 0.8158 0.0890 0.5660; 0.9361 0.0892 0.3197; 0.8189 0.0890 0.0702; 0.6157 0.8939 0.8750; 0.6332 0.8929 0.6251; 0.6166 0.8932 0.3753; 0.6314 0.8945 0.1257; 0.6834 0.6603 0.8183; 0.5670 0.6595 0.5688; 0.6844 0.6618 0.3189; 0.5658 0.6596 0.0716; 0.6157 0.3942 0.8746; 0.6331 0.3939 0.6243; 0.6168 0.3949 0.3758; 0.6347 0.3940 0.1243; 0.6825 0.1608 0.8179; 0.5661 0.1605 0.5694; 0.6848 0.1609 0.3198; 0.5657 0.1595 0.0690; 0.3670 0.8534 0.8753; 0.3827 0.8534 0.6251; 0.3663 0.8543 0.3746; 0.3820 0.8550 0.1256; 0.4356 0.5893 0.8184; 0.3170 0.5898 0.5673; 0.4352 0.5898 0.3187; 0.3164 0.5891 0.0664; 0.3681 0.3555 0.8734; 0.3848 0.3552 0.6237; 0.3661 0.3567 0.3733; 0.3861 0.3562 0.1216; 0.4327 0.0910 0.8191; 0.3153 0.0886 0.5687; 0.4330 0.0886 0.3180; 0.3112 0.0903 0.0689; 0.1177 0.8919 0.8756; 0.1327 0.8946 0.6242; 0.1171 0.8955 0.3761; 0.1331 0.8933 0.1270; 0.1840 0.6591 0.8215; 0.0683 0.6596 0.5690; 0.1847 0.6619 0.3195; 0.0679 0.6576 0.0724; 0.1174 0.3915 0.8754; 0.1326 0.3942 0.6247; 0.1157 0.3968 0.3761; 0.1359 0.3844 0.1245; 0.1831 0.1606 0.8212; 0.0657 0.1602 0.5682; 0.1830 0.1607 0.3156", "F": "0.0648 0.1571 0.0656"}}, "notes_on_the_results": {"doubts": ["The methods disagree widely on the tetragonal phase's mean static permittivity: from 47.6 to 91.0."]}, "run_times": ["one phase's search with PET-MAD, and its r²SCAN+rVV10 relaxations in our DFT code, 6 runs (96 atoms): 428 to 2,802 s each on 8 vCPUs (AMD EPYC, Intel Xeon).", "r²SCAN+rVV10 relaxations and responses to fields and strains, for 3 phases, in our DFT code (96 atoms): 2,739 s on 16 vCPUs (AMD EPYC).", "the phases relaxed again in r²SCAN, in our DFT code, with steps from PET-MAD (96 atoms): 460 s on 8 vCPUs (Intel Xeon).", "r²SCAN relaxations and responses to fields and strains, for 3 phases, in our DFT code (96 atoms): 2,037 s on 16 vCPUs (AMD EPYC).", "the phases relaxed again in PBEsol, in our DFT code, with steps from PET-MAD (96 atoms): 139 s on 8 vCPUs (AMD EPYC).", "PBEsol relaxations and responses to fields and strains, for 3 phases, in our DFT code (96 atoms): 2,627 s on 16 vCPUs (Intel Xeon).", "the phases relaxed again in LDA, in our DFT code, with steps from PET-MAD (96 atoms): 188 s on 8 vCPUs (Intel Xeon).", "LDA relaxations and responses to fields and strains, for 3 phases, in our DFT code (96 atoms): 2,664 s on 16 vCPUs (Intel Xeon).", "HSE06 relaxations and responses to fields and strains, for 3 phases, in our DFT code (96 atoms): 457 s on one H100."]}